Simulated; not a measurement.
{"formula": "Sr2NdTaO6", "space_group": "P2_1/c", "property": "Seebeck coefficient against doping and temperature", "of": {"carriers": "electrons"}, "method": {"name": "Boltzmann equation at a constant relaxation time, on r²SCAN's bands with spin–orbit coupling", "program": "VASP 6.6.1 and BoltzTraP2 26.3.1", "known_error": "In our only tests with gaps over 1 eV in r²SCAN, on three oxides and TiCoSb, whose gaps reach 2.2 eV, it fell short of all 14 measured coefficients, typically by a third."}, "notes": ["The bands are VASP's, with its own PAW files, since our DFT code can't give spin–orbit coupling with the PAW files that we made to hold 4f in the core. So their gap without the coupling can differ from the ground state's.", "BoltzTraP2 interpolated the bands from 205 k-points that symmetry leaves distinct, and misses further points near the edges by about 2 meV.", "Each mass is that of one parabolic band with as many electrons and the same conductivity or Seebeck coefficient.", "The values without an axis are for grains of all orientations side by side. In so low a symmetry the axes are the conductivity's principal ones, which are found anew at each doping and temperature.", "While one sign of carrier conducts, the coefficient depends on how the relaxation time changes with energy, and not on its length. The second set of values has scattering in proportion to the density of states, which in doped crystals missed measurements by more, nearly always falling short, and sometimes had the wrong sign.", "Doping only moves the Fermi level in the static crystal's bands, which is crude at 10²¹ per cm³. Phonon drag and polarons are left out, and whether the crystal can be so doped or so heated isn't calculated.", "The remaining notes are on the crystal's structure and ground state.", "Nd is calculated as trivalent, with its 4f electrons held in the core, so their moment and levels are left out. Its PAW file is pslibrary's, regenerated with an added f projector that was set by agreement with VASP.", "The gap in r²SCAN is usually too narrow, but the 4f levels that are left out, above all Pr's and Tb's, can really lie inside a wide gap, and make the real one narrower still.", "The ground state's values with spin–orbit coupling are our DFT code's without it, plus the changes that VASP finds in r²SCAN, since our DFT code can't add it with our PAW files that hold 4f electrons in the core."], "caution": "Some of these results are doubtful; see the notes after them.", "values": {"net_doping_per_cm3": [1e+18, 1e+19, 1e+20, 1e+21], "seebeck_coefficient_microvolt_per_K": {"300 K": [-467, -273, -121, -82], "600 K": [-618, -423, -249, -131], "900 K": [-714, -517, -328, -166]}, "seebeck_coefficient_with_scattering_by_density_of_states_microvolt_per_K": {"300 K": [-402, -211, -52, -31], "600 K": [-502, -306, -126, -51], "900 K": [-581, -384, -197, -81]}, "seebeck_coefficient_by_axis_microvolt_per_K": {"best conducting": {"300 K": [-464, -271, -118, -82], "600 K": [-613, -418, -245, -131], "900 K": [-712, -514, -326, -166]}, "second": {"300 K": [-468, -275, -125, -82], "600 K": [-624, -428, -254, -130], "900 K": [-717, -520, -330, -164]}, "third": {"300 K": [-468, -275, -122, -83], "600 K": [-618, -423, -249, -132], "900 K": [-715, -517, -328, -166]}}, "conductivity_over_relaxation_time_1e18_per_ohm_m_s": {"300 K": [0.033, 0.33, 3.0, 25], "600 K": [0.028, 0.28, 2.7, 24], "900 K": [0.025, 0.25, 2.5, 23]}, "conductivity_over_relaxation_time_by_axis_1e18_per_ohm_m_s": {"best conducting": {"300 K": [0.039, 0.38, 3.4, 26], "600 K": [0.032, 0.32, 3.0, 26], "900 K": [0.028, 0.28, 2.7, 25]}, "second": {"300 K": [0.031, 0.31, 2.8, 25], "600 K": [0.027, 0.27, 2.6, 24], "900 K": [0.025, 0.25, 2.5, 23]}, "third": {"300 K": [0.03, 0.3, 2.7, 22], "600 K": [0.026, 0.26, 2.5, 22], "900 K": [0.023, 0.23, 2.3, 21]}}, "fermi_level_above_the_conduction_band_bottom_eV": {"300 K": [-0.07, -0.01, 0.08, 0.24], "600 K": [-0.22, -0.1, 0.04, 0.22], "900 K": [-0.4, -0.22, -0.04, 0.19]}, "conductivity_mass_in_electron_masses": {"300 K": [0.85, 0.86, 0.95, 1.1], "600 K": [0.99, 1.0, 1.0, 1.2], "900 K": [1.1, 1.1, 1.1, 1.2]}, "seebeck_mass_in_electron_masses": {"300 K": [0.81, 0.82, 0.98, 2.9], "600 K": [1.3, 1.3, 1.6, 2.5], "900 K": [1.8, 1.9, 2.0, 2.4]}, "highest_power_factor_over_relaxation_time_1e10_W_per_m_K2_s": {"300 K": 17, "600 K": 41, "900 K": 62}, "doping_at_that_power_factor_per_cm3": {"300 K": 1e+21, "600 K": 1e+21, "900 K": 1e+21}, "seebeck_coefficient_at_that_power_factor_microvolt_per_K": {"300 K": -84, "600 K": -131, "900 K": -166}, "with_a_coefficient_of_at_least_100_microvolt_per_K": {"highest_power_factor_over_relaxation_time_1e10_W_per_m_K2_s": {"300 K": 12}, "doping_at_that_power_factor_per_cm3": {"300 K": 5e+20}, "seebeck_coefficient_at_that_power_factor_microvolt_per_K": {"300 K": -100}}, "gap_of_these_bands_eV": 4.19}, "structure": {"cell": {"a": 5.871, "b": 6.015, "c": 10.203, "beta": 124.82}, "sites": [["Sr", "4e", 0.2604, 0.0443, 0.7487], ["Nd", "2a", 0, 0, 0], ["Ta", "2d", 0.5, 0, 0.5], ["O", "4e", 0.1772, 0.0352, 0.2722], ["O", "4e", 0.2735, 0.6863, 0.0469], ["O", "4e", 0.3732, 0.2729, 0.555]], "relaxed_in": "r²SCAN", "starting_structure": "a measured one from the Crystallography Open Database"}, "ground_state": {"method": "r²SCAN", "program": "our DFT code", "energy_above_hull_meV_per_atom": 0, "magnetic_order_without_4f_moments": "none"}, "notes_on_the_results": {"notes": ["The bands have a gap of 4.19 eV, against a gap of 4.25 eV without spin–orbit coupling. The 4f electrons of Nd are held in the core. That leaves out their moments, which would scatter the carriers, and their levels, which may lie in the gap and trap them.", "Within 0.3 eV of their bottom, the conduction bands have minima at Γ (one valley), at Γ (one valley, 0.14 eV higher), at the zone-boundary point k = (0.5, 0.5, −0.5) (one valley, 0.20 eV higher) and at the zone-boundary point k = (0.5, 0.5, −0.5) (one valley, 0.23 eV higher). Here k is in the reciprocal axes of the conventional cell. Valleys with a barrier of under 15 meV between them count as one.", "The highest power factor is sought among the dopings of 10¹⁷ to 10²¹ per cm³ that give the coefficient the carriers' own sign, and leave the Fermi level within 0.5 eV of the gap. At 600 and 900 K it is still rising at one of those limits. At 300 K its coefficient is under 100 μV/K in size, so the carriers' own conduction of heat would leave a poor thermoelectric."]}, "run_times": {"this_property": ["VASP, r²SCAN single point (20 atoms, 18 k-points, light settings): 2.0 min on 4 vCPUs (Intel Xeon).", "VASP, r²SCAN single point (20 atoms, 72 k-points): 2.7 min on 16 vCPUs (AMD EPYC).", "VASP, r²SCAN single point with band energies (20 atoms, 36 k-points, bands at 163 k-points): 12 min on 16 vCPUs (AMD EPYC).", "VASP, r²SCAN+SOC single point with band energies, 2 runs (20 atoms, 36 k-points): 35 min (bands at 45 k-points) and 1.8 h (bands at 200 k-points) on 16 vCPUs (AMD EPYC).", "BoltzTraP2, band interpolation and Boltzmann transport (20 atoms, 24 bands, 205 irreducible k-points): 8 s on 4 vCPUs (AMD EPYC).", "BoltzTraP2, band interpolation and search for valleys (20 atoms, 24 bands, 205 irreducible k-points): 3 s on 4 vCPUs (AMD EPYC).", "Together these used 42 vCPU-hours."]}}